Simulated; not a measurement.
{"formula": "Y3Pt2Ga4", "space_group": "C2/m", "property": "electric field gradients and quadrupole couplings", "method": {"name": "r²SCAN", "program": "dft", "known_error": "These runs use's own PAW data, which differ from the ground state's."}, "notes": ["The gradients are for atoms at rest. Vzz is the tensor's principal value of largest size. A coupling is the size of eQVzz/h, for the isotope's tabulated quadrupole moment Q (Stone, IAEA, INDC(NDS)-0833, 2021). A site's number counts its element's sites in the structure's order.", "Spin–orbit coupling is left out, which can move the gradients at and beside Pt. In our tests it moved some heavy elements' by next to nothing, and Bi's in Bi₂Se₃ by over half.", "We haven't compared a gradient at Pt with measurement, so the known error doesn't cover it."], "caution": "Some of these results are doubtful; see the notes after them.", "structure": {"cell": {"a": 10.618, "b": 4.355, "c": 8.442, "beta": 112.46}, "sites": [["Y", "2a", 0, 0, 0], ["Y", "4i", 0.32, 0, 0.3574], ["Pt", "4i", 0.3995, 0, 0.7307], ["Ga", "4i", 0.019, 0, 0.3574], ["Ga", "4i", 0.2562, 0, 0.9159]], "relaxed_in": "r²SCAN", "starting_structure": "a calculated one from the Alexandria database"}, "values": {"sites": {"Y1": {"Vzz_1e21_V_per_m2": -6.31, "asymmetry": 0.51}, "Y2": {"Vzz_1e21_V_per_m2": -3.63, "asymmetry": 0.84}, "Pt": {"Vzz_1e21_V_per_m2": 47.6, "asymmetry": 0.11, "Vzz_axis": "at 89° to its shortest bond (to Ga)"}, "Ga1": {"Vzz_1e21_V_per_m2": 6.67, "asymmetry": 0.52, "isotope": "69Ga", "quadrupole_coupling_size_MHz": 27.6, "highest_NQR_line_MHz": 14.4}, "Ga2": {"Vzz_1e21_V_per_m2": 6.4, "asymmetry": 0.88, "isotope": "69Ga", "quadrupole_coupling_size_MHz": 26.5, "highest_NQR_line_MHz": 14.8}}}, "ground_state": {"method": "r²SCAN", "program": "dft", "energy_above_hull_meV_per_atom": 20, "magnetic_order": "none"}, "notes_on_the_results": {"notes": ["By Löwdin's projections in the DFT code, Pt's d orbitals hold 9.01 electrons, and dxy + dx²−y² − (dxz + dyz)/2 − dz² is −0.10, with z along the axis of Vzz. These counts move charge from anions to cations, so they compare only between sites with like neighbours, and to about 0.03 electron. A positive imbalance makes Vzz more positive, but uneven p orbitals, which aren't counted, often outweigh it.", "The gradient at Pt is what is left of large parts that cancel.", "At Y1, Y2, Ga1 and Ga2, a coarser mesh of k-points may change the gradient by up to a quarter, or by 0.04 × 10²¹ V/m² where it is small.", "Where the asymmetry is near 1, Vzz's sign and axis say little."]}, "run_times": {"this_property": ["r²SCAN single point with electric field gradients (9 atoms, 2,304 k-points): 22 s on 16 vCPUs (Intel Xeon).", "r²SCAN single point with electric field gradients on a coarser k-mesh as a check (9 atoms, 1,152 k-points): 2.4 min on 4 vCPUs (Intel Xeon).", "r²SCAN single point (9 atoms, 576 k-points): 10 s on 16 vCPUs (AMD EPYC).", "Together these used 18 vCPU-minutes."]}}